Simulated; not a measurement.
{"formula": "BaMgAgSb2", "space_group": "I-4m2", "property": "optical response and colour of a metal", "method": {"name": "r²SCAN+rVV10", "program": "dft", "known_error": "In our tests on 21 metals, its reflectance near 633 nm missed the measured one by 4 percentage points in the median, but by 19 to 28 in copper, TiN and AuAl₂, and in an earlier test by 38 in VN."}, "notes": ["The spectrum is that of independent particles, without local fields or spin–orbit coupling. The free electrons' damping isn't calculated, but taken as 0.1 eV. The transitions between bands are smeared by 0.1 eV, and their lifetimes, which would smooth peaks and dips, are left out.", "A reflectance is a flat surface's at normal incidence, and the colour is that of its mirror reflection in daylight. They and ε are means over polarisations. The film is free-standing and has that mean ε, and the sunlight is AM1.5G. The sphere is far smaller than the wavelength, and a value for a range is a mean over photon energy.", "r²SCAN+rVV10 puts the filled d bands of Ag too high, so any transitions from them begin too low, in a true metal by some tenths of an eV.", "The lowest plasmon is taken as the first energy at which ε₁ rises through zero with an ε₂ under 2, or under 5 if that zero is sharp. The strongest peak of energy loss can lie far higher. Over 8 eV ε₁ often grazes zero, so the plasmon can be many eV wide, and another zero could have counted. Its energy hasn't been tested against measurement."], "structure": {"cell": {"a": 4.61, "c": 13.35}, "sites": [["Ba", "2a", 0, 0, 0], ["Mg", "2c", 0, 0.5, 0.25], ["Ag", "2d", 0, 0.5, 0.75], ["Sb", "4e", 0, 0, 0.3762]], "relaxed_in": "r²SCAN+rVV10", "starting_structure": "a calculated one from the Alexandria database"}, "values": {"unscreened_plasma_energy_of_free_electrons_eV": 3.32, "least_unscreened_plasma_energy_over_polarisations_eV": 2.58, "polarisation_of_plasmon_and_onset": "along c", "lowest_plasmon_eV": 11.44, "interband_onset_eV": null, "reflectance_percent": {"450 nm": 47, "550 nm": 40, "633 nm": 37, "650 nm": 36}, "permittivity_at_633_nm": {"ε1": 7.6, "ε2": 8.2}, "interband_ε2": {"0.5 eV": 15, "0.75 eV": 11, "1 eV": 8.1, "1.25 eV": 7.6, "1.5 eV": 7.7, "2 eV": 8.1, "3 eV": 13, "5 eV": 7.6}, "colour_CIELAB": {"L*": 70, "a*": -1, "b*": -7, "C*": 7}, "sunlight_absorbed_by_an_opaque_piece_percent": 59, "daylight_through_a_10_nm_film_percent": 40, "width_of_hyperbolic_range_eV": 0.0, "absorption_of_a_small_sphere_in_water_um2_per_um3": {"400 to 700 nm": 10, "700 to 1350 nm": 6.5}, "mean_interband_ε2_from_800_to_2500_nm": 9.2}, "ground_state": {"method": "r²SCAN+rVV10", "program": "dft", "energy_above_hull_meV_per_atom": 73, "magnetic_order": "none"}, "notes_on_the_results": {"notes": ["The free electrons' plasma energy is 3.32 eV (2.6 across c and 4.4 along c). The plasmon is given for light polarised along c, where the crystal conducts best. That polarisation's ε₁ first rises through zero at 1.22 eV, but with an ε₂ of 18 that is too damped to count as a plasmon. The lowest zero that is sharp, or has little loss, is the plasmon at 11.44 eV.", "Up to 8 eV, the mean ε₂ of the transitions between bands has a local peak of 13 at 3.1 eV. For light polarised along c, the ε₂ of the transitions between bands is already over 1 at 0.3 eV, the lowest energy that is looked at, so no onset is given. A clear window, in which it stays under 1 just above the plasmon, is looked for only where the plasmon lies under 5 eV.", "At 633 nm, by axis, ε is 11 + 3.4i across c and 0.91 + 18i along c. Depending on the polarisation, it reflects 30% across c and 51% along c, a contrast of 21 points.", "Between 0.5 and 5 eV, a small sphere of it in water absorbs with its most prominent peak at 0.82 eV, where its cross-section for each volume is 11 μm² per μm³ and ε is −2.4 + 5.6i for the polarisation that absorbs most. By 5 eV that cross-section has risen further, to 70. The sphere's plasmon needs ε₁ near −3.5 and a small ε₂.", "From 2.28 eV to 4.21 eV, ε₁ is negative for one polarisation and positive for another, and that is the widest of several such stretches. But to count as hyperbolic it has to be larger in size than ε₂ in both, and no such range is 0.05 eV wide. Within that stretch it comes nearest at 2.80 eV, where ε is 13 + 12i across c and −6.3 + 11i along c."]}, "run_times": {"this_property": ["r²SCAN+rVV10 single point with independent-particle optics (5 atoms, 400 k-points, 200-point k-mesh for the optics, 80 bands, k·p interpolation between the k-points): 51 s on 4 vCPUs (AMD EPYC)."]}}